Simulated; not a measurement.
{"formula": "K2Nb3O5Cl7", "space_group": "C2/c", "property": "surface energy and band edges", "of": {"face": "(1 0 0)", "termination": "K, with 3 Cl at 0.72 Å beneath it as cut"}, "method": {"name": "r²SCAN on a slab, with HSE06 for the band edges that are marked so", "program": "dft", "known_error": "In our tests on ten faces, ionisation energies were on average 0.4 eV off in HSE06 and 0.8 in r²SCAN, and up to 1.1 and 1.7 too low (MgO), and seven faces' affinities 0.3 and 0.4 eV off on average, and up to 0.9 and 1.2; the surface energy is untested."}, "notes": ["The cut breaks 12.2 K–Cl (3.28 to 3.68 Å) bonds per nm², for the two new faces together.", "The slab is bare and stoichiometric. A learned potential (PET-OMat) chose its cut and starting positions, from which r²SCAN relaxed it, with its middle held. A reconstruction may have been missed.", "The remaining notes are on the crystal's structure and ground state.", "The gap in r²SCAN is typically 20 to 30% too narrow, by our tests."], "caution": "Some of these results are doubtful; see the notes after them.", "values": {"surface_energy_J_per_m2": 0.085, "ionisation_energy_eV": 7.28, "electron_affinity_eV": 4.45, "ionisation_energy_hse06_eV": 7.92, "electron_affinity_hse06_eV": 4.23, "gap_at_face_eV": 2.83, "tensile_surface_stress_averaged_over_directions_N_per_m": -0.1, "outer_atoms_move_out_from_slab_middle_A": {"K": -0.77}}, "structure": {"cell": {"a": 16.934, "b": 8.829, "c": 11.14, "beta": 112.94}, "sites": [["K", "8f", 0.2004, 0.0387, 0.3569], ["Nb", "4e", 0, 0.4626, 0.25], ["Nb", "8f", 0.0029, 0.2124, 0.9741], ["O", "4a", 0, 0, 0], ["O", "8f", 0.0026, 0.286, 0.1229], ["O", "8f", 0.0018, 0.3989, 0.875], ["Cl", "4e", 0, 0.9124, 0.25], ["Cl", "8f", 0.1526, 0.2134, 0.6324], ["Cl", "8f", 0.1526, 0.4272, 0.3411], ["Cl", "8f", 0.1573, 0.207, 0.0491]], "relaxed_in": "r²SCAN", "starting_structure": "a calculated one from the Materials Project", "slab": {"atoms": 102, "thickness_A": 23.4, "surface_cell": {"a": 8.83, "b": 11.14, "gamma": 90.0}}}, "ground_state": {"method": "r²SCAN", "program": "dft", "energy_above_hull_meV_per_atom": 0, "magnetic_order": "none"}, "notes_on_the_results": {"notes": ["The face is weakly bound and r²SCAN lacks long-range dispersion forces, so its surface energy may be too low."]}, "run_times": {"this_property": ["The learned potential PET-OMat, first guess at the structure, which DFT may not use (34 atoms): 15 s on 4 vCPUs (Intel Xeon).", "The learned potential PET-OMat, screening and relaxations of candidate slabs, 4 runs: from 2.6 min (at most 128 atoms, 1 face) to 8.7 min (at most 128 atoms, 12 faces) on 16 vCPUs (Intel Xeon), summing to 19 min.", "r²SCAN relaxation in a fixed cell, 4 runs (4 k-points, cell with vacuum): from 33 s (68 atoms, 6 steps) to 95 s (102 atoms, 8 steps) on 16 vCPUs (AMD EPYC), summing to 3.7 min.", "r²SCAN single point, 8 runs: from 10 s (34 atoms, 24 k-points) to 58 s (102 atoms, 6 k-points, cell with vacuum) on 16 vCPUs, summing to 3.6 min.", "r²SCAN single point with band energies (102 atoms, 6 k-points, bands at 14 k-points, cell with vacuum): 80 s on 16 vCPUs (AMD EPYC).", "r²SCAN single point with band energies, 2 runs (34 atoms, bands at 1 k-point): 17 s (15 k-points) and 18 s (12 k-points) on 4 vCPUs (AMD EPYC).", "HSE06 single point with band energies (34 atoms, 15 k-points, bands at 1 k-point): 19 s on 32 vCPUs (AMD EPYC).", "HSE06 single point (68 atoms, 4 k-points, cell with vacuum): 2.4 min on 16 vCPUs (AMD EPYC).", "Together these used 8.2 vCPU-hours.", "These runs were for 3 cuts of its faces together."]}}